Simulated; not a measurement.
{"formula": "Li4ZnCl6", "space_group": "Cc", "property": "Bader charges", "method": {"name": "r²SCAN, with Bader's analysis of the density", "program": "our DFT code", "known_error": "In our tests on over 100 crystals, our DFT code's and VASP's mean charges of an element differed by 0.01 e in the median, and by about 0.3 e at most, in perchlorates, where our DFT code's match a calculation with all the electrons."}, "notes": ["Sites are numbered by element in the order of the structure's list, and are given only where an element's atoms differ by 0.05 e or more.", "A Bader charge is not an oxidation state: in a salt it's usually smaller, and in an alloy it also counts how the atoms share the space.", "Our own script averages the atoms' charges, and gives any maximum of the density on a bond between two like atoms of a non-metal or metalloid to those atoms.", "The remaining notes are on the crystal's structure and ground state.", "The gap of a halide in r²SCAN is typically 25 to 35% too narrow, by our tests."], "values": {"mean_charges_e": {"Li": 0.91, "Zn": 1.16, "Cl": -0.8}, "charges_of_unlike_sites_e": {"Cl1": -0.91, "Cl2": -0.76, "Cl3": -0.9, "Cl4": -0.76, "Cl5": -0.75, "Cl6": -0.73}, "mean_basin_volumes_Å3": {"Li": 3.9, "Zn": 12.1, "Cl": 35.2}}, "structure": {"cell": {"a": 11.684, "b": 7.05, "c": 12.239, "beta": 107.24}, "sites": [["Li", "4a", 0, 0.0441, 0], ["Li", "4a", 0.1508, 0.3852, 0.5321], ["Li", "4a", 0.1723, 0.1569, 0.8286], ["Li", "4a", 0.3366, 0.2431, 0.1728], ["Zn", "4a", 0.4105, 0.2732, 0.7551], ["Cl", "4a", 0.0328, 0.2164, 0.6403], ["Cl", "4a", 0.0948, 0.1611, 0.3704], ["Cl", "4a", 0.1615, 0.2769, 0.0108], ["Cl", "4a", 0.3003, 0.4913, 0.3012], ["Cl", "4a", 0.3508, -0.0015, 0.8142], ["Cl", "4a", 0.3612, 0.2674, 0.5653]], "relaxed_in": "r²SCAN", "starting_structure": "a calculated one from the Alexandria database"}, "ground_state": {"method": "r²SCAN", "program": "our DFT code", "energy_above_hull_meV_per_atom": 41, "magnetic_order": "none"}, "run_times": {"this_property": ["Our DFT code, r²SCAN single point with Bader charges (22 atoms, 96 k-points): 9 s on 16 vCPUs (AMD EPYC)."]}}